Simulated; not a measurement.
{"formula": "Tl2AgPSe4", "space_group": "I-4", "property": "refractive index and optical absorption", "method": {"name": "r²SCAN+rVV10 by independent particles, moved to HSE06's gap, without excitons, local fields, phonons or spin–orbit coupling", "program": "dft", "known_error": "In our tests on 54 crystals with direct gaps over 1.2 eV, it missed the refractive index measured below the gap by 3% on average, while Abbe numbers were about a quarter too high, and absorption near the edge was often only half the measured."}, "notes": ["Local fields, which are strong in a molecule or a molecular ion, would lower the index most along its bonds, and can halve the birefringence. If p, d or f levels of Tl form a band edge, spin–orbit coupling mixes them, which can shrink the spread between polarisations.", "The onsets share the error of HSE06's gap. In our tests on 80 compounds of Cu or Ag, HSE06 missed the measured gap by 0.35 eV on average, and was usually too narrow.", "Coordinates of k are in the reciprocal axes of the conventional cell.", "The remaining notes are on the crystal's structure and ground state.", "r²SCAN+rVV10 puts Cu's and Ag's filled d levels too high, so such a compound's gap is typically 0.6 to 1.1 eV too narrow, and can close."], "caution": "Some of these results are doubtful; see the notes after them.", "values": {"refractive_index_at_long_wavelengths": 2.86, "electronic_permittivity": 8.18, "refractive_index_at_589_nm": 3.37, "refractive_index_at_589_nm_by_polarisation": {"across c": 3.44, "along c": 3.24}, "birefringence_at_long_wavelengths": 0.196, "birefringence_at_589_nm": 0.2, "abbe_number": null, "onset_of_direct_absorption_at_1_per_μm_eV": 1.79, "onset_above_band_gap_eV": 0.03, "onset_of_direct_absorption_at_10_per_μm_eV": 2.3, "direct_absorption_at_589_nm_per_μm": 5.2, "efficiency_of_an_ideal_solar_cell_0.5_μm_thick_by_direct_absorption_percent": 26.4}, "structure": {"cell": {"a": 7.602, "c": 7.704}, "sites": [["Tl", "2a", 0, 0, 0], ["Tl", "2c", 0, 0.5, 0.25], ["Ag", "2b", 0, 0, 0.5], ["P", "2d", 0, 0.5, 0.75], ["Se", "8g", 0.1463, 0.2973, 0.5989]], "relaxed_in": "r²SCAN+rVV10", "starting_structure": "a calculated one from the Alexandria database"}, "ground_state": {"method": "r²SCAN+rVV10", "program": "dft", "energy_above_hull_meV_per_atom": 44, "magnetic_order": "none"}, "notes_on_the_results": {"notes": ["Every transition is moved up by 0.49 eV, which makes the least direct gap 1.77 eV, as in HSE06. That is also its band gap, to within 0.02 eV.", "The transition across r²SCAN+rVV10's least direct gap, at the zone-boundary point k = (0.5, 0.5, 0.5), is allowed: its Kane energy 2|p|²/m is 1.40 eV, as a mean over polarisations (2.1 across c and 0.00 along c).", "Some polarisation reaches 1 per μm at 1.78 eV, and at 2.04 eV all of them do, a spread of 0.26 eV. By axis, it is first reached at 1.78 eV across c and 2.04 eV along c.", "Up to 9 eV, the mean ε₂, smoothed by 0.1 eV, has a peak of 12 at 4.4 eV.", "Light of 589 nm lies above the direct gap, so the index there is the real part of a complex one, which we haven't tested and which can change fast with the wavelength. The mean index doesn't rise from 656 nm to 486, where it is 3.32 and 3.31, so it has no Abbe number.", "Sunlight (AM1.5G) offers 20.8 mA/cm² above the band gap of 1.76 eV, of which a film 500 nm thick on a mirror, with no reflection at its front, absorbs 19.7. With only the radiative loss of a perfect absorber with that gap, a film's efficiency would be 26.4%.", "Spin–orbit coupling, which is left out, narrows the least direct gap by 0.12 eV, and may move the onsets by as much."]}, "run_times": {"this_property": ["HSE06 single point with band energies (8 atoms, 4×4×4 k-mesh, bands at 4 k-points): 42 s on 16 vCPUs (Intel Xeon).", "r²SCAN+rVV10 single point with independent-particle optics (8 atoms, 72 k-points, 36-point k-mesh for the optics, 98 bands, k·p interpolation between the k-points): 54 s on 4 vCPUs (Intel Xeon).", "r²SCAN+rVV10 single point with independent-particle optics (8 atoms, 72 k-points, 1 k-point for the optics, 13 empty bands): 32 s on 4 vCPUs (Intel Xeon).", "Together these used 17 vCPU-minutes."]}}